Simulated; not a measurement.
{"formula": "Sr2GaRuO6", "space_group": "C2/m", "property": "electric field gradients and quadrupole couplings", "method": {"name": "r²SCAN", "program": "dft", "known_error": "In our tests on 74 crystals, none a known magnet or with a U, 83 quadrupole couplings lay typically 10% from the measured ones, but small ones can be far off, and in four salts with nearly degenerate d orbitals Fe's Mössbauer splittings were mostly 1.6 to 3 times too large."}, "notes": ["The gradients are for atoms at rest. Vzz is the tensor's principal value of largest size. A coupling is the size of eQVzz/h, for the isotope's tabulated quadrupole moment Q (Stone, IAEA, INDC(NDS)-0833, 2021). A site's number counts its element's sites in the structure's order.", "The gradients are those of the magnetic state, whose order, uneven filling of the orbitals or slight distortion can give a site a gradient or an asymmetry that the structure's symmetry forbids. Where it makes a site's atoms differ, the largest is given. An NQR line leaves out the hyperfine field of that order, which would split it.", "The remaining notes are on the crystal's structure and ground state.", "r²SCAN can choose the wrong magnetic order, or give one to a crystal that really has none."], "caution": "The crystal's structure or ground state is in some doubt; see the notes after the results.", "structure": {"cell": {"a": 9.542, "b": 5.508, "c": 5.549, "beta": 125.51}, "sites": [["Sr", "4i", 0.2501, 0, 0.7487], ["Ga", "2a", 0, 0, 0], ["Ru", "2d", 0, 0.5, 0.5], ["O", "4i", 0.251, 0, 0.2065], ["O", "8j", 0.0231, 0.2513, 0.2749]], "relaxed_in": "r²SCAN", "starting_structure": "a calculated one, made by putting other elements into a structure from the Materials Project or the Crystallography Open Database and relaxing it with the learned potential PET-OMat"}, "values": {"sites": {"Sr": {"Vzz_1e21_V_per_m2": -1.85, "asymmetry": 0.5, "isotope": "87Sr", "quadrupole_coupling_size_MHz": 13.6, "highest_NQR_line_MHz": 2.22}, "Ga": {"Vzz_1e21_V_per_m2": -0.6, "asymmetry": 0.55, "Vzz_axis": "towards a neighbouring O", "isotope": "69Ga", "quadrupole_coupling_size_MHz": 2.47, "highest_NQR_line_MHz": 1.29}, "Ru": {"Vzz_1e21_V_per_m2": 0.27, "asymmetry": 0.56, "isotope": "101Ru", "quadrupole_coupling_size_MHz": 3.06, "highest_NQR_line_MHz": 0.869}, "O1": {"Vzz_1e21_V_per_m2": 9.56, "asymmetry": 0.05, "isotope": "17O", "quadrupole_coupling_size_MHz": 5.92, "highest_NQR_line_MHz": 1.77}, "O2": {"Vzz_1e21_V_per_m2": 9.56, "asymmetry": 0.01, "isotope": "17O", "quadrupole_coupling_size_MHz": 5.92, "highest_NQR_line_MHz": 1.78}}}, "ground_state": {"method": "r²SCAN", "program": "dft", "energy_above_hull_meV_per_atom": 0, "magnetic_order": "antiferromagnetic"}, "notes_on_the_results": {"notes": ["By Löwdin's projections, Ga's p orbital along the axis of Vzz holds 0.45 electrons, and the two across it 0.45 each on average. These counts move charge from anions to cations, so they compare only between sites with like neighbours, and to about 0.03 electron. In our tests an imbalance of under 0.2 electron followed the gradient poorly.", "The remaining notes are on the crystal's structure and ground state.", "Without a U, the gap in r²SCAN of a compound with moments on an open d shell can be several times too narrow.", "The ground state leaves out spin–orbit coupling, which is strong on Ru, and can change or remove the moments, and with them the order and any gap."]}, "run_times": {"this_property": ["r²SCAN single point with electric field gradients (20 atoms, 150 k-points, spin-polarised): 42 s on 16 vCPUs (AMD EPYC).", "r²SCAN single point (20 atoms, 150 k-points, spin-polarised): 56 s on 16 vCPUs (AMD EPYC).", "Together these used 26 vCPU-minutes."]}}